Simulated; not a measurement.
{"material": "amorphous C₄₈Si₂₇H₁₅N₁₀ at 2.221 g/cm³", "family": "covalent amorphous films", "design": {"base": "C", "second": "N", "second_percent": 10, "third": "Si", "third_percent": 27, "fourth": "H", "fourth_percent": 15, "packing": 82}, "nominal_atomic_percent": {"C": 48.0, "H": 15.0, "N": 10.0, "Si": 27.0}, "method": "One cell of this glass, which learned potentials quenched from the melt and DFT then relaxed. One cell's values scatter about the glass's. Springs hindered gas molecules from forming while it was hot, and where there is Si they also hinder any O from bonding to C or H. The density is an input. So fast a quench leaves far more dangling bonds than a real film has, and the composition may really crystallise or unmix. VASP then calculated the cells in r²SCAN+rVV10 at one k-point, without spin. A learned potential proposes how the ions follow a strain or a field, and directions in which it slides are pinned. That can leave one cell's modulus a fifth too high. The moduli are Voigt's averages, an upper bound. Neighbours are counted within 0.4 Å of the sum of their covalent radii but not across four-membered rings, and their means are over the atoms other than hydrogen. The mean bond length averages each kind of bond's median, and leaves out bonds to hydrogen. The formation energy is from the elements' crystals and molecules, with no correction. The electrons' responses are plain r²SCAN's. The spectrum is of independent electrons on a finer mesh, with the empty bands raised by HSE06's shift. The index is at 633 nm, from ε∞ in a finite field, with that spectrum's dispersion.", "check_against_measurements": {"summary": "Against measurements on deposited films, at their measured densities, this method's mean error, and its root-mean-square error in a change, were: Young's modulus 15% high and 31% (9 cases, and 4 with no value); index 31% high and 76% (10 cases, and 7 with no value); dielectric constant κ 4% low and 23% (13 cases, and 1 with no value). Over amorphous materials of all sorts, they were 1% high and 2% for 50 bond lengths, and 1% high and 13% for 53 coordination numbers. The index did no better than predicting no change. No formation energy or thermal conductivity was compared.", "properties": {"Young's modulus": {"bar": "missed, with an error in a change of 31%, against a bar of 22% and 143% for predicting no change", "least_change_taken_as_resolved": "37%"}, "dielectric constant κ": {"bar": "missed, with an error in a change of 23%, against a bar of 15% and 40% for predicting no change", "least_change_taken_as_resolved": "27%"}, "mean bond length": {"bar": "missed, with an error in a change of 2.7% among films, against a bar of 2% and 22% for predicting no change", "least_change_taken_as_resolved": "4%"}, "mean coordination number": {"bar": "missed, with an error in a change of 13% (15% among films), against a bar of 10% and 69% for predicting no change", "least_change_taken_as_resolved": "17%"}}, "failed": {"refractive index": "an error in a change of 76%, against a bar of 3.5% and 18% for predicting no change"}}, "atoms_in_the_cell": {"C": 55, "H": 17, "N": 11, "Si": 31}, "density_g_per_cm3": 2.221, "youngs_modulus_gpa": 154.88, "mean_coordination": 3.515, "mean_bond_length_angstrom": 1.757, "formation_energy_ev_per_atom": 0.133, "pressure_gpa": -2.584, "bulk_modulus_gpa": 95.032, "shear_modulus_gpa": 63.043, "hse06_gap_between_levels_at_gamma_ev": 0.939, "failures": ["It gave no response to a field. Its ε∞ was very uneven or far too large, as a level in the gap can make it, and is left out."], "structure_from_the_learned_potential": {"cubic_cell_side_angstrom": 10.837, "positions_angstrom": {"C": [[2.775, 1.079, 7.75], [0.005, 6.611, 3.872], [8.893, 2.172, 0.991], [3.002, 2.775, 3.883], [10.366, 7.909, 10.641], [1.17, 10.079, 10.619], [4.856, 10.684, 6.942], [0.631, 5.153, 9.796], [4.221, 6.35, 1.323], [9.98, 6.579, 0.455], [7.748, 2.595, 4.932], [10.449, 5.349, 10.725], [5.761, 9.957, 0.715], [9.71, 7.35, 3.49], [8.702, 10.533, 0.097], [5.477, 3.869, 8.059], [6.189, 7.494, 0.764], [6.998, 7.294, 6.76], [3.446, 7.1, 9.219], [7.596, 5.08, 10.674], [6.311, 0.939, 2.828], [6.952, 3.665, 4.715], [7.56, 7.845, 1.079], [9.744, 2.927, 9.255], [2.994, 6.786, 7.909], [5.579, 6.231, 0.907], [4.739, 0.694, 4.795], [1.789, 3.791, 7.729], [5.154, 1.384, 3.664], [3.622, 1.175, 5.522], [7.164, 10.503, 3.037], [6.329, 4.919, 0.697], [4.668, 3.455, 9.048], [4.361, 2.574, 3.369], [8.943, 1.106, 10.801], [1.48, 0.728, 7.644], [8.025, 5.119, 2.717], [7.267, 6.933, 5.261], [9.295, 7.999, 9.327], [2.687, 2.172, 5.108], [10.114, 10.161, 5.722], [0.211, 10.759, 2.176], [1.671, 5.201, 2.653], [6.805, 4.277, 2.106], [0.412, 6.492, 6.908], [1.203, 6.429, 3.081], [9.791, 0.329, 8.549], [5.249, 8.631, 0.374], [9.319, 8.908, 6.234], [6.74, 10.024, 5.48], [7.408, 9.777, 4.207], [5.531, 10.666, 5.68], [3.729, 0.606, 6.817], [9.184, 1.517, 9.355], [0.927, 8.848, 8.101]], "H": [[6.438, 4.339, 8.262], [8.903, 4.45, 2.716], [3.747, 6.201, 7.378], [0.187, 9.827, 5.214], [9.514, 10.656, 4.947], [5.949, 7.157, 7.023], [5.132, 8.552, 10.11], [6.352, 7.136, 4.69], [7.38, 1.579, 4.849], [9.409, 3.399, 8.324], [8.147, 1.61, 8.966], [7.583, 6.664, 7.439], [5.175, 10.182, 7.846], [5.228, 3.753, 7.004], [4.835, 5.22, 3.953], [4.415, 6.695, 9.514], [0.034, 10.378, 3.185]], "N": [[3.577, 3.635, 0.864], [1.949, 2.395, 9.958], [1.114, 2.583, 1.637], [10.514, 2.77, 3.569], [9.375, 4.708, 5.379], [5.832, 2.102, 0.532], [3.273, 0.793, 1.184], [2.63, 8.906, 2.109], [2.766, 7.723, 10.188], [2.267, 8.288, 5.138], [10.582, 2.287, 6.209]], "Si": [[5.119, 3.566, 0.013], [1.293, 3.175, 6.067], [8.81, 6.7, 1.974], [0.71, 3.39, 9.275], [0.071, 5.466, 5.434], [9.569, 3.016, 5.038], [8.275, 6.787, 10.415], [1.311, 3.452, 3.145], [2.482, 2.292, 0.713], [9.081, 3.935, 10.73], [3.596, 7.993, 0.945], [1.819, 7.831, 6.734], [10.486, 1.799, 2.111], [1.981, 10.441, 1.408], [3.016, 2.701, 8.635], [3.096, 5.064, 1.586], [8.606, 9.778, 9.092], [1.415, 5.556, 8.171], [1.187, 8.374, 9.872], [8.536, 8.219, 4.639], [7.455, 9.739, 1.311], [0.71, 10.587, 8.943], [7.915, 5.274, 4.65], [5.048, 0.669, 1.184], [10.228, 7.913, 7.588], [5.536, 3.985, 3.52], [10.378, 9.735, 0.674], [10.611, 0.719, 6.886], [2.168, 7.969, 3.543], [7.57, 9.15, 6.96], [7.096, 2.361, 1.727]]}}, "structure_relaxed_by_dft": {"cubic_cell_side_angstrom": 10.837, "positions_angstrom": {"C": [[2.807, 1.018, 7.78], [10.822, 6.587, 3.897], [8.908, 2.18, 0.979], [2.997, 2.779, 3.928], [10.388, 7.936, 10.613], [1.173, 10.126, 10.62], [4.881, 10.725, 6.95], [0.647, 5.151, 9.763], [4.208, 6.365, 1.372], [10.021, 6.603, 0.437], [7.736, 2.552, 4.934], [10.476, 5.38, 10.692], [5.777, 9.958, 0.692], [9.744, 7.388, 3.486], [8.705, 10.548, 0.094], [5.426, 3.875, 8.025], [6.195, 7.498, 0.796], [6.995, 7.248, 6.79], [3.49, 7.151, 9.203], [7.622, 5.115, 10.727], [6.26, 0.942, 2.812], [6.945, 3.643, 4.733], [7.605, 7.863, 1.043], [9.733, 2.942, 9.248], [3.04, 6.809, 7.891], [5.592, 6.258, 0.961], [4.664, 0.611, 4.749], [1.829, 3.767, 7.723], [5.107, 1.37, 3.666], [3.547, 1.075, 5.483], [7.141, 10.49, 3.041], [6.337, 4.931, 0.734], [4.665, 3.449, 9.052], [4.348, 2.588, 3.405], [8.924, 1.121, 10.777], [1.481, 0.735, 7.642], [8.061, 5.149, 2.737], [7.247, 6.889, 5.283], [9.34, 8.014, 9.321], [2.633, 2.085, 5.096], [10.066, 10.12, 5.683], [0.208, 10.766, 2.177], [1.689, 5.21, 2.695], [6.835, 4.309, 2.123], [0.449, 6.505, 6.905], [1.21, 6.42, 3.124], [9.762, 0.329, 8.536], [5.272, 8.63, 0.349], [9.281, 8.877, 6.237], [6.703, 9.979, 5.484], [7.38, 9.753, 4.195], [5.503, 10.625, 5.661], [3.73, 0.602, 6.812], [9.153, 1.538, 9.337], [0.942, 8.919, 8.064]], "H": [[6.381, 4.377, 8.188], [8.968, 4.509, 2.713], [3.822, 6.257, 7.357], [0.136, 9.777, 5.162], [9.454, 10.616, 4.913], [5.949, 7.083, 7.072], [5.167, 8.498, 10.08], [6.32, 7.05, 4.711], [7.355, 1.544, 4.804], [9.397, 3.44, 8.326], [8.095, 1.637, 8.987], [7.601, 6.618, 7.457], [5.264, 10.312, 7.878], [5.137, 3.74, 6.979], [4.849, 5.214, 4.0], [4.463, 6.757, 9.511], [0.012, 10.402, 3.191]], "N": [[3.583, 3.639, 0.861], [1.922, 2.389, 9.988], [1.134, 2.6, 1.678], [10.492, 2.775, 3.582], [9.374, 4.672, 5.419], [5.854, 2.118, 0.515], [3.293, 0.804, 1.182], [2.6, 8.903, 2.071], [2.773, 7.742, 10.17], [2.295, 8.294, 5.129], [10.585, 2.241, 6.215]], "Si": [[5.138, 3.595, 0.013], [1.302, 3.098, 6.088], [8.847, 6.718, 1.949], [0.709, 3.38, 9.247], [0.053, 5.464, 5.457], [9.544, 2.974, 5.063], [8.302, 6.788, 10.414], [1.292, 3.466, 3.192], [2.496, 2.31, 0.735], [9.092, 3.969, 10.733], [3.606, 7.994, 0.931], [1.857, 7.854, 6.735], [10.497, 1.81, 2.12], [1.988, 10.464, 1.409], [3.016, 2.639, 8.673], [3.098, 5.077, 1.574], [8.595, 9.775, 9.08], [1.471, 5.567, 8.165], [1.207, 8.437, 9.834], [8.5, 8.174, 4.644], [7.454, 9.746, 1.307], [0.696, 10.702, 8.984], [7.915, 5.239, 4.664], [5.087, 0.674, 1.175], [10.249, 7.927, 7.588], [5.547, 3.986, 3.53], [10.38, 9.75, 0.666], [10.612, 0.641, 6.843], [2.151, 8.002, 3.524], [7.537, 9.101, 6.974], [7.096, 2.375, 1.742]]}}, "run_times": ["melt and quenches on learned NEPs in LAMMPS, and an anneal on PET-MAD-S 1.6, 6 runs (111 to 114 atoms): 5,587 to 6,294 s each on 4 vCPUs (AMD EPYC).", "r²SCAN+rVV10 relaxation in VASP, 6 runs (111 to 114 atoms): 270 to 616 s each on 16 vCPUs (AMD EPYC, Intel Xeon).", "r²SCAN response to a field in VASP, with no result, 3 runs: 77 to 6,672 s each on 16 vCPUs (AMD EPYC).", "r²SCAN+rVV10 elastic constants in VASP, 6 runs (111 to 114 atoms): 601 to 1,064 s each on 16 vCPUs (AMD EPYC).", "HSE06 levels in VASP, 4 runs (111 to 114 atoms): 64 to 1,066 s each on 16 vCPUs (AMD EPYC, Intel Xeon).", "r²SCAN optical spectrum in VASP, 4 runs (111 to 114 atoms): 421 to 793 s each on 16 vCPUs (AMD EPYC).", "r²SCAN response to a field in VASP (114 atoms): 1,048 s on 16 vCPUs (Intel Xeon).", "r²SCAN+rVV10 force constants in VASP (114 atoms): 805 s on 16 vCPUs (Intel Xeon)."]}